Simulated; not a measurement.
{"formula": "ZnHCl", "space_group": "P2_1/c", "property": "effective masses", "method": {"name": "r²SCAN+rVV10 without spin–orbit coupling or phonons, as the bare bands' conductivity masses, averaged over each edge's carriers at 300 K", "program": "The DFT code and BoltzTraP2 26.3.1", "known_error": "In our tests against HSE06 with spin–orbit coupling, r²SCAN's mean masses were 8% off for the electrons of 12 semiconductors and 13% off for the holes of nine, which were mostly too light."}, "notes": ["The layers lie in the bc plane.", "A carrier's mass is the harmonic mean over directions.", "The distance to the next band is the least at one k-point, among the states within 0.1 eV of the edge.", "Coordinates of k are in the reciprocal axes of the conventional cell.", "The remaining notes are on the crystal's structure and ground state.", "The gap in r²SCAN+rVV10 is typically 20 to 30% too narrow, by our tests."], "caution": "The crystal's structure or ground state is in some doubt; see the notes after the results.", "values": {"electron_mass_mₑ": 0.44, "electron_masses_by_direction_mₑ": {"at 3° from c": 0.38, "along b": 0.43, "at 3° from the normal to the bc plane": 0.56}, "electron_mass_within_layers_mₑ": 0.4, "electron_density_of_states_mass_mₑ": 0.7, "effective_density_of_conduction_states_at_300_K_per_cm3": 1.5e+19, "conduction_bottom_at": "near k = (0.5, 0.21, 0)", "distance_to_the_next_conduction_band_eV": 1.06, "hole_mass_mₑ": 2.5, "hole_masses_by_direction_mₑ": {"along b": 2.1, "at 16° from c": 2.1, "at 16° from the normal to the bc plane": 4.5}, "hole_mass_within_layers_mₑ": 2.1, "hole_density_of_states_mass_mₑ": 3.0, "effective_density_of_valence_states_at_300_K_per_cm3": 1.3e+20, "valence_top_at": "zone-boundary point k = (0.5, 0, 0)", "distance_to_the_next_valence_band_eV": 0.31}, "structure": {"cell": {"a": 6.371, "b": 4.763, "c": 7.242, "beta": 106.14}, "sites": [["Zn", "4e", 0.125, 0.1259, 0.2812], ["H", "4e", 0.1156, 0.7202, 0.7757], ["Cl", "4e", 0.333, 0.2446, 0.5831]], "relaxed_in": "r²SCAN+rVV10", "starting_structure": "a calculated one from the Alexandria database"}, "ground_state": {"method": "r²SCAN+rVV10", "program": "dft", "energy_above_hull_meV_per_atom": 43, "magnetic_order": "none"}, "notes_on_the_results": {"notes": ["The remaining notes are on the crystal's structure and ground state.", "The crystal's relaxation moved far from the starting structure."]}, "run_times": {"this_property": ["r²SCAN+rVV10 single point with band energies, 5 runs (12 atoms, 48 k-points): from 7 s (bands at 74 k-points) to 17 s (bands at 320 k-points) on 16 vCPUs (Intel Xeon), summing to 53 s.", "r²SCAN+rVV10 single point with band energies, 2 runs (12 atoms, 48 k-points): 7 s (bands at 1 k-point) and 11 s (bands at 21 k-points) on 4 vCPUs (Intel Xeon).", "BoltzTraP2, band interpolation and Boltzmann transport (12 atoms, 3 bands, 597 irreducible k-points): 33 s on 4 vCPUs (AMD EPYC).", "Together these used 18 vCPU-minutes."]}}